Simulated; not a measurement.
{"material": "amorphous Zn₆₅In₂₅Ga₁₀ oxide", "nominal_atomic_percent": {"Ga": 4.6, "In": 11.49, "O": 54.02, "Zn": 29.89}, "how_its_cells_were_made": "The learned potential PET-MAD-S 1.6 cooled 6 melts of about 100 atoms (starting temperature 2800 to 3200 K) at 63 to 570 K/ps, with its pressure corrected to DFT's, to 45% of their starting temperature, and then to 300 K in a few ps. VASP, in r²SCAN+rVV10 without spin, then relaxed each glass's atoms and volume at 0 K. Springs kept the hot anions from pairing. So fast a quench leaves more disorder than a real glass has, and the composition may really crystallise or unmix.", "cells": 6, "density": {"method": "The volume that VASP's r²SCAN+rVV10 gave after the learned potential's quench.", "known_error": "It was 4% from the measured density (root mean square) in 45 oxide glasses and dense films.", "g_per_cm3": 5.95}, "thermal_conductivity": {"method": "Calculated by the harmonic theory of Allen and Feldman, in r²SCAN+rVV10 without spin, by our plane-wave PAW DFT code. That relaxed each cell's atoms again at its volume, to 0.003 eV/Å, and found its force constants by perturbation theory, at 500 eV and Γ. They were interpolated to 4×4×4 wavevectors, with the long-ranged forces of the Born charges. A mode's diffusivity sums its couplings to the others by the heat flux, and we gave that sum's delta function a Gaussian's standard deviation of 0.91 to 0.97 meV, which is four spacings of the lower half of the modes. The modes have Bose–Einstein statistics, and the structure is frozen at every temperature. Anharmonicity, the long free paths of sound waves, any electrons' heat and a film's interfaces are left out.", "known_error": "It usually reads low, and it failed its check on films. For about 55 bulk oxide glasses at room temperature, it gave a median 0.8 of the measured value, and 0.65 to 1.1 for eight in ten. About a quarter of those were measured as diffusivities, which we multiplied by our own heat capacities. For 19 oxide and nitride films the median was 0.8 too, but that range was 0.5 to 1.6, and it predicted the changes between one laboratory's films no better than assuming none. In–Zn and In–Ga–Zn oxides read 0.45 to 0.75, and no oxide of Hf or Zr could be checked. Other temperatures are nearly unchecked, and the cold values can be much lower still, as Si₃N₄'s was at 100 K.", "numerical_tests": "In tests on three to fourteen oxide cells each, other k-points, a higher cutoff or HSE06 moved the value at 300 K by under 2%. Twice the atoms moved Al₂O₃'s by 2%, and SiO₂'s by −1 ± 8%. VASP's force constants, with our own sum, agreed within 3% in two cells.", "cautions": ["Some of these results are doubtful; see the notes after them."], "at_300_k_w_per_m_k": 0.773, "its_standard_error_over_the_cells": 0.01, "by_cell_at_300_k_w_per_m_k": {"1": 0.775, "2": 0.784, "3": 0.816, "4": 0.787, "5": 0.754, "6": 0.719}, "thermal_diffusivity_at_300_k_mm2_per_s": 0.291, "by_temperature_w_per_m_k": {"100 K": 0.462, "150 K": 0.591, "200 K": 0.676, "250 K": 0.734, "300 K": 0.773, "400 K": 0.819, "500 K": 0.844, "600 K": 0.858}, "notes_on_the_results": {"cautions": ["In cell 2, the Bragg reflections are near or over our limit for a glass, so there may be some crystalline order."]}}, "minimum_thermal_conductivity": {"method": "Cahill and Pohl's formula, for comparison, with the speeds of sound from Voigt's averages of VASP's r²SCAN+rVV10 elastic constants. For those a learned potential proposed how the ions follow a strain.", "known_error": "For about 75 oxides and nitrides, the value at 300 K was a median 1.0 times the measured one, and 0.7 to 1.6 for eight in ten. Such cells' Young's moduli average about a fifth under the measured ones, so the speeds are probably a tenth low.", "longitudinal_and_transverse_speeds_km_per_s": [5.18, 2.56], "at_300_k_w_per_m_k": 0.95, "at_high_temperature_w_per_m_k": 1.1}, "thermodynamics": {"method": "Our harmonic sums over the same r²SCAN+rVV10 modes of our DFT code, at constant volume.", "known_error": "They weren't checked against measurements. They leave out anharmonicity, expansion, the glass transition and the configurational entropy.", "heat_capacity_j_per_g_k": {"100 K": 0.211, "150 K": 0.299, "200 K": 0.366, "250 K": 0.413, "300 K": 0.447, "400 K": 0.489, "500 K": 0.511, "600 K": 0.525}, "vibrational_entropy_at_300_k_j_per_k_and_mole_of_atoms": 22.9, "zero_point_energy_mev_per_atom": 59.2}, "vibrations": {"method": "Our sums over the same harmonic r²SCAN+rVV10 modes and Allen–Feldman diffusivities of our DFT code, with the cells pooled. A participation ratio is 1 where all atoms share a mode's energy equally.", "known_error": "They weren't checked against measurements. In four cells of various glasses, VASP's wavenumbers agreed within about 5 cm⁻¹ (root mean square). So small a cell describes the lowest band poorly, and overstates a localised mode's participation ratio.", "columns": ["per cent of the modes", "their mean diffusivity in mm²/s", "per cent of the conductivity at 300 K", "their mean participation ratio at Γ", "per cent of the infrared intensity at Γ, by the Born charges of every cell"], "by_wavenumber_per_cm": {"0 to 50": [1.7, 0.868, 6.5, 0.24, 0.2], "50 to 100": [10.8, 0.42, 19.3, 0.31, 1.3], "100 to 150": [14.3, 0.379, 22.6, 0.35, 1.8], "150 to 200": [9.6, 0.362, 14.1, 0.37, 3.2], "200 to 250": [8.8, 0.263, 9.0, 0.38, 4.5], "250 to 300": [6.8, 0.159, 4.0, 0.32, 8.0], "300 to 350": [5.9, 0.164, 3.4, 0.24, 11.9], "350 to 400": [6.3, 0.194, 4.0, 0.23, 19.0], "400 to 450": [6.6, 0.219, 4.4, 0.24, 17.4], "450 to 500": [6.6, 0.225, 4.2, 0.24, 12.2], "500 to 550": [6.7, 0.203, 3.5, 0.24, 7.6], "550 to 600": [6.2, 0.181, 2.7, 0.2, 5.7], "600 to 650": [5.3, 0.14, 1.6, 0.16, 3.9], "650 to 700": [3.1, 0.064, 0.4, 0.08, 2.2], "700 to 750": [1.1, 0.02, 0.0, 0.02, 1.0], "750 to 800": [0.2, 0.01, 0.0, 0.01, 0.3]}}, "dielectric_response": {"method": "Perturbation theory in r²SCAN+rVV10 by our DFT code, on a shifted 2×2×2 mesh, with the ions' part from the harmonic modes at Γ. One soft mode can dominate that part in a cell, so these are medians over every cell.", "known_error": "These weren't themselves checked against measurements. In 356 oxide cells both constants were a median 2% above those of a method in VASP, whose static constant erred by about 25% against measured oxides. That one was 1.6 to 1.8 times too high for five of nine films with much La or Zr, and only 0.4 to 0.6 of the four highest measured constants, those of Nb₂O₅, SrTa₂O₆, LaLuO₃ and a bismuth borate.", "electronic_dielectric_constant": 4.32, "static_dielectric_constant": 13.1, "mean_born_charges_e": {"Ga": 2.85, "In": 3.2, "O": -2.09, "Zn": 2.1}}, "notes_on_the_results": {"remarks": ["1 of the 6 melts showed Bragg peaks at first, and ended amorphous only when cooled again, faster."]}, "run_times": ["r²SCAN+rVV10 relaxation, perturbation theory with a field and Allen–Feldman sums in our DFT code, 6 runs (98 to 100 atoms): 552 to 691 s each on 16 vCPUs (AMD EPYC)."]}